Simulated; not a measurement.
{"formula": "FeGe(OH)6", "space_group": "P-1", "property": "relaxed structure and ground state", "method": {"name": "revPBE", "program": "dft", "in_general": "The crystal is relaxed with density functional theory in a plane-wave PAW code, using revPBE, a GGA functional, with spin. DFT starts from a learned potential's guess (PET-MAD or PET-OMat) where that lies near the starting structure, and from the starting structure too where the guess goes far. A few collinear magnetic orders are tried wherever a moment survives, and the relaxation keeps the starting symmetry unless such an order lowers it. All this is at 0 K, for perfectly ordered crystals, without zero-point energy, spin–orbit coupling, a Hubbard U or long-range dispersion forces.", "caveats": ["The real crystal is in P4₂/n, with its H disordered. This is an ordered model of it."]}, "structure": {"cell": {"a": 7.634, "b": 7.709, "c": 7.738, "alpha": 90.2, "beta": 90.26, "gamma": 90.29}, "sites": [["Fe", "1a", 0, 0, 0], ["Fe", "1e", 0.5, 0.5, 0], ["Fe", "1f", 0.5, 0, 0.5], ["Fe", "1g", 0, 0.5, 0.5], ["Ge", "1b", 0, 0, 0.5], ["Ge", "1c", 0, 0.5, 0], ["Ge", "1d", 0.5, 0, 0], ["Ge", "1h", 0.5, 0.5, 0.5], ["O", "2i", 0.0566, 0.4293, 0.7672], ["O", "2i", 0.0699, 0.0718, 0.731], ["O", "2i", 0.081, 0.7347, 0.9425], ["O", "2i", 0.0833, 0.7658, 0.5494], ["O", "2i", 0.2332, 0.0656, 0.4221], ["O", "2i", 0.2365, 0.4358, 0.0732], ["O", "2i", 0.264, 0.078, 0.0603], ["O", "2i", 0.2663, 0.4254, 0.4303], ["O", "2i", 0.417, 0.5502, 0.7329], ["O", "2i", 0.4202, 0.9461, 0.7649], ["O", "2i", 0.4319, 0.7683, 0.0695], ["O", "2i", 0.4401, 0.7347, 0.4332], ["H", "2i", 0.0618, 0.3003, 0.7605], ["H", "2i", 0.0918, 0.7376, 0.8159], ["H", "2i", 0.1938, 0.0359, 0.7401], ["H", "2i", 0.2058, 0.7633, 0.5091], ["H", "2i", 0.2374, 0.0578, 0.2943], ["H", "2i", 0.2394, 0.4409, 0.2017], ["H", "2i", 0.2611, 0.2071, 0.0565], ["H", "2i", 0.2626, 0.2972, 0.4384], ["H", "2i", 0.2948, 0.5087, 0.7342], ["H", "2i", 0.3062, 0.7592, 0.0379], ["H", "2i", 0.4073, 0.8191, 0.7619], ["H", "2i", 0.4381, 0.7371, 0.3056]], "relaxed_in": "revPBE", "starting_structure": "one from the Crystallography Open Database (Ross et al., American Mineralogist, 1988), to which we added H by geometry", "before_relaxation": {"space_group": "P1", "cell": {"a": 7.488, "b": 7.594, "c": 7.594, "alpha": 90, "beta": 90, "gamma": 90}, "sites": [["Fe", "1a", 0, 0, 0], ["Fe", "1a", 0, 0.5, 0.5], ["Fe", "1a", 0.5, 0, 0.5], ["Fe", "1a", 0.5, 0.5, 0], ["Ge", "1a", 0, 0, 0.5], ["Ge", "1a", 0, 0.5, 0], ["Ge", "1a", 0.5, 0, 0], ["Ge", "1a", 0.5, 0.5, 0.5], ["O", "1a", 0.065, 0.073, 0.268], ["O", "1a", 0.065, 0.427, 0.232], ["O", "1a", 0.083, 0.733, 0.057], ["O", "1a", 0.083, 0.767, 0.443], ["O", "1a", 0.233, 0.063, 0.579], ["O", "1a", 0.233, 0.437, 0.921], ["O", "1a", 0.267, 0.079, 0.937], ["O", "1a", 0.267, 0.421, 0.563], ["O", "1a", 0.417, 0.557, 0.267], ["O", "1a", 0.417, 0.943, 0.233], ["O", "1a", 0.435, 0.732, 0.573], ["O", "1a", 0.435, 0.768, 0.927], ["O", "1a", 0.565, 0.232, 0.073], ["O", "1a", 0.565, 0.268, 0.427], ["O", "1a", 0.583, 0.057, 0.767], ["O", "1a", 0.583, 0.443, 0.733], ["O", "1a", 0.733, 0.579, 0.437], ["O", "1a", 0.733, 0.921, 0.063], ["O", "1a", 0.767, 0.563, 0.079], ["O", "1a", 0.767, 0.937, 0.421], ["O", "1a", 0.917, 0.233, 0.557], ["O", "1a", 0.917, 0.267, 0.943], ["O", "1a", 0.935, 0.573, 0.768], ["O", "1a", 0.935, 0.927, 0.732], ["H", "1a", 0.0227, 0.1965, 0.2717], ["H", "1a", 0.098, 0.7688, 0.3135], ["H", "1a", 0.1963, 0.4359, 0.2196], ["H", "1a", 0.2124, 0.7271, 0.0308], ["H", "1a", 0.216, 0.0491, 0.7075], ["H", "1a", 0.2178, 0.462, 0.7939], ["H", "1a", 0.2824, 0.2997, 0.5176], ["H", "1a", 0.2879, 0.2068, 0.9522], ["H", "1a", 0.2896, 0.9767, 0.2244], ["H", "1a", 0.303, 0.7289, 0.5668], ["H", "1a", 0.4159, 0.6869, 0.2785], ["H", "1a", 0.4747, 0.7769, 0.803], ["H", "1a", 0.5237, 0.2194, 0.1962], ["H", "1a", 0.5886, 0.3134, 0.7201], ["H", "1a", 0.6963, 0.2832, 0.4233], ["H", "1a", 0.7091, 0.021, 0.7825], ["H", "1a", 0.7216, 0.7069, 0.4594], ["H", "1a", 0.726, 0.7974, 0.0222], ["H", "1a", 0.7762, 0.9521, 0.2918], ["H", "1a", 0.7836, 0.5463, 0.2072], ["H", "1a", 0.7914, 0.2798, 0.9815], ["H", "1a", 0.8034, 0.5682, 0.7798], ["H", "1a", 0.9015, 0.2142, 0.6851], ["H", "1a", 0.9726, 0.8023, 0.7243]]}}, "values": {"volume_Å3_per_atom": 8.13, "density_g_per_cm3": 3.36, "formation_energy_eV_per_atom": -0.988, "band_gap_eV": 0.3, "least_direct_gap_eV": 0.3, "magnetic_order": "ferromagnetic", "net_spin_moment_μB_per_formula_unit": 4.0, "largest_atomic_spin_moment_μB": 3.45}, "notes_on_the_results": {"notes": ["Relaxed FeGe(OH)₆: space group P-1, 56 atoms in the primitive cell, 8.13 Å³ per atom, 3.36 g/cm³", "The crystal began in space group P1 with 56 atoms in the primitive cell, and ended within 0.03 Å of this higher symmetry.", "Neighbours: Fe1, Fe2, Fe3 and Fe4 have 6 O at 2.15 to 2.22 Å [FeO₆ octahedron, angles 85 to 95°]. Ge1, Ge2, Ge3 and Ge4 have 6 O at 1.93 to 1.96 Å [GeO₆ octahedron]. O1, O2, O3, O4, O5, O6, O7, O8, O9, O10, O11 and O12 have 1 H at 0.98 to 1.00 Å, 1 Ge at 1.93 to 1.96 Å and 1 Fe at 2.15 to 2.22 Å (Ge–O–Fe 135 to 141°). H1, H3, H4, H5, H6, H7, H8, H9, H10 and H12 have 1 O at 0.98 to 1.00 Å, and face 1 O at 1.78 to 1.93 Å (O–H···O 170 to 176°). H2 and H11 have 1 O at 0.98 Å, and face 1 O at 2.08 to 2.09 Å (O–H···O 171 to 172°). The shortest Fe–Ge distance is 3.82 Å.", "DFT ends in this structure both from the starting structure and from a learned potential's guess.", "Formation energy: −0.988 eV per atom, from ferromagnetic bcc Fe (space group Im-3m), Ge (space group Fd-3m), O₂ molecules and H₂ molecules.", "Magnetism: undecided, since the lowest states are too close to rank with confidence. One has a net moment of 2.0 μB per formula unit, and the results here are for another, which is ferromagnetic, with a net moment of 4.00 μB per formula unit (μ₀M = 0.410 T). The moments within atomic spheres, whose radii are about 0.4 of each atom's shortest bond and so grow with it, are Fe4 3.45, Fe1 3.41, Fe2 3.43, Fe3 3.43 μB.", "This is the lowest state found from 34 collinear starts. On the structure relaxed from parallel spins, rougher runs with fewer k-points give the states these energies in meV per Fe, by the share of pairs that are opposed: parallel, 0; none of Fe3–Fe4 at 5.41 Å, all of Fe1–Fe2 at 5.41 Å and none of Fe2–Fe4 at 5.42 Å, +0.1; none of Fe3–Fe4 at 5.41 Å, all of Fe1–Fe2 at 5.41 Å and all of Fe2–Fe4 at 5.42 Å, +0.4; all of Fe3–Fe4 at 5.41 Å, all of Fe1–Fe2 at 5.41 Å and none of Fe2–Fe4 at 5.42 Å, +0.6. With each relaxed and with the full k-points, the best other state lies within 0.1 meV per Fe of it. The gap depends on the order: in revPBE and on the same k-points, the other state, with a net moment of 2.0 μB per formula unit, has a gap that is 0.15 eV wider. The list leaves out further states, from +0.4 up.", "Band gap (revPBE): 0.30 eV, direct, at Γ. Both edges belong to the minority spin."]}, "run_times": {"this_calculation": ["The learned potential PET-OMat, first guess at the structure, which DFT may not use (56 atoms): 25 s on 4 vCPUs (AMD EPYC).", "revPBE single point, 45 runs: from 12 s (56 atoms, 36 k-points, light settings) to 3.7 min (112 atoms, 60 k-points, spin-polarised) on 16 vCPUs, summing to 44 min.", "revPBE relaxation, 9 runs (spin-polarised): from 73 s (56 atoms, 120 k-points, 2 steps) to 5.4 min (112 atoms, 3×3×3 k-mesh, 7 steps) on 16 vCPUs, summing to 25 min.", "revPBE single point with band energies, 2 runs (56 atoms, 120 k-points, spin-polarised): 91 s (bands at 174 k-points) and 4.9 min (bands at 7 k-points) on 16 vCPUs.", "Together these used 20 vCPU-hours."]}}